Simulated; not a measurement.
{"material": "amorphous Ge₁₉Ga₁₁Te₅₈Se₁₂", "family": "selector and phase-change alloys", "design": {"base": "Te", "second": "Ge", "second_percent": 19, "third": "Ga", "third_percent": 11, "fourth": "Se", "fourth_percent": 12}, "nominal_atomic_percent": {"Ga": 11.0, "Ge": 19.0, "Se": 12.0, "Te": 58.0}, "method": "One cell of this glass, which learned potentials quenched from the melt and DFT then relaxed. One cell's values scatter about the glass's. The melts were cooled under a load, which was chosen to bring six trial glasses near their measured densities. So fast a quench leaves more disorder than a real glass has, and the composition may really crystallise or unmix. VASP then calculated the cells in r²SCAN+rVV10 at one k-point, without spin. A cell counts as relaxed if no force is over 0.15 eV/Å. A learned potential proposes how the ions follow a strain or a field, and directions in which it slides are pinned. That can leave one cell's modulus a fifth too high. The moduli are Voigt's averages, an upper bound. Neighbours are counted within 0.4 Å of the sum of their covalent radii but not across four-membered rings, and their means are over the atoms. The mean bond length averages each kind of bond's median. The formation energy is from the elements' crystals and molecules, whose runs had their own cutoff and k-meshes, with no correction. The electrons' responses are plain r²SCAN's. The spectrum is of independent electrons on a finer mesh, with the empty bands raised by HSE06's shift. Tauc's line is fitted where α is 100,000 to 400,000 per cm. The index is at 1550 nm, from that spectrum alone. The index leaves out the defects' absorption, below the Tauc gap or under 0.25 eV in r²SCAN. A nearly gapless cell's index can be a fifth from the others'.", "check_against_measurements": {"summary": "Against measurements on chalcogenide films and glasses, this method's mean error, and its root-mean-square error in a change, were: density 3% low and 4% (32 cases, and 1 with no value); Young's modulus 14% low and 20% (32 cases); index 7% high and 11% (18 cases); dielectric constant κ 4% high and 24% (8 cases, and 2 with no value); Tauc gap 22% low and 29% (27 cases). Over amorphous materials of all sorts, they were 1% high and 2% for 50 bond lengths, and 1% high and 13% for 53 coordination numbers. Between like materials the Tauc gap did no better than predicting no change. There were too few cases to judge dielectric constant κ. No formation energy or thermal conductivity was compared.", "properties": {"density": {"bar": "met", "least_change_taken_as_resolved": "10%"}, "Young's modulus": {"bar": "missed, with an error in a change of 20%, against a bar of 13% and 44% for predicting no change", "least_change_taken_as_resolved": "22%"}, "refractive index": {"bar": "missed, with an error in a change of 11%, against a bar of 3.5% and 22% for predicting no change", "least_change_taken_as_resolved": "13%"}, "mean bond length": {"bar": "missed, with an error in a change of 2.7% among films, against a bar of 2% and 22% for predicting no change", "least_change_taken_as_resolved": "4%"}, "mean coordination number": {"bar": "missed, with an error in a change of 13% (15% among films), against a bar of 10% and 69% for predicting no change", "least_change_taken_as_resolved": "17%"}}, "failed": {"Tauc gap, between like materials": "an error in a change of 29%, against a bar of 9% and 24% for predicting no change"}}, "atoms_in_the_cell": {"Ga": 12, "Ge": 19, "Se": 12, "Te": 59}, "density_g_per_cm3": 5.169, "youngs_modulus_gpa": 21.571, "mean_coordination": 2.824, "mean_bond_length_angstrom": 2.623, "formation_energy_ev_per_atom": -0.103, "refractive_index": 3.49, "tauc_gap_ev": 0.887, "bulk_modulus_gpa": 16.362, "shear_modulus_gpa": 8.424, "electronic_dielectric_constant": 10.584, "hse06_gap_between_levels_at_gamma_ev": 1.199, "failures": [], "structure_from_the_learned_potential": {"cubic_cell_side_angstrom": 14.996, "positions_angstrom": {"Ga": [[12.098, 13.105, 6.729], [8.222, 8.693, 12.581], [4.354, 10.392, 4.514], [0.438, 14.35, 2.15], [4.075, 8.529, 7.695], [1.956, 1.614, 11.821], [4.515, 12.533, 1.75], [1.381, 8.862, 10.264], [1.777, 7.691, 5.798], [6.873, 9.495, 1.447], [13.524, 6.83, 5.138], [13.837, 0.247, 8.408]], "Ge": [[12.714, 1.808, 1.241], [3.641, 6.631, 10.655], [10.209, 3.122, 13.838], [13.581, 11.201, 1.198], [0.606, 9.156, 13.812], [11.363, 9.269, 7.808], [4.806, 14.664, 13.459], [4.11, 2.088, 5.146], [10.362, 7.187, 6.79], [6.338, 3.217, 13.164], [10.195, 0.554, 4.06], [5.471, 3.986, 2.602], [7.327, 0.13, 10.822], [13.694, 0.995, 14.119], [12.861, 2.651, 11.26], [2.801, 1.151, 7.966], [10.732, 10.211, 14.635], [7.705, 8.812, 8.795], [8.616, 9.585, 4.802]], "Se": [[1.784, 5.402, 6.416], [1.272, 6.521, 10.762], [12.165, 13.652, 9.091], [4.5, 10.116, 2.097], [1.85, 1.956, 5.924], [13.641, 2.562, 9.021], [7.742, 8.069, 3.069], [4.458, 6.303, 8.462], [0.778, 10.453, 0.813], [6.436, 8.527, 14.27], [4.193, 8.106, 5.29], [1.785, 9.338, 7.856]], "Te": [[3.936, 9.288, 11.303], [5.665, 10.417, 8.478], [7.163, 0.169, 14.593], [2.48, 5.038, 14.906], [2.214, 11.726, 5.165], [10.408, 11.256, 3.22], [14.677, 4.494, 5.208], [4.92, 14.249, 10.886], [11.703, 4.13, 0.951], [0.091, 8.593, 4.138], [7.763, 1.569, 4.317], [9.489, 10.702, 8.847], [4.012, 1.786, 2.543], [9.77, 13.416, 5.471], [13.785, 12.679, 3.278], [7.15, 11.075, 13.019], [5.113, 0.484, 6.947], [3.424, 1.765, 14.02], [5.355, 4.392, 5.19], [11.919, 9.189, 1.765], [4.884, 5.468, 12.608], [12.394, 12.151, 14.081], [3.769, 12.485, 14.301], [8.65, 11.462, 0.772], [8.606, 13.741, 12.699], [6.581, 11.632, 5.207], [9.16, 3.815, 5.261], [8.454, 3.349, 8.014], [1.265, 14.082, 8.654], [0.344, 14.016, 14.509], [11.062, 6.9, 4.334], [7.943, 3.483, 1.76], [13.71, 6.365, 7.854], [11.194, 5.055, 8.02], [3.143, 8.64, 13.853], [14.935, 1.879, 2.555], [11.26, 4.589, 11.784], [6.76, 13.327, 2.901], [11.688, 2.306, 5.284], [12.062, 0.365, 12.196], [10.201, 1.136, 8.512], [0.278, 5.973, 1.361], [10.84, 14.986, 1.627], [2.866, 2.951, 9.812], [8.046, 2.592, 11.154], [12.906, 8.328, 9.661], [14.9, 10.465, 11.705], [8.245, 14.234, 8.604], [10.707, 8.34, 12.894], [13.722, 0.004, 5.779], [2.798, 13.799, 3.392], [1.245, 14.116, 11.473], [13.996, 7.103, 14.227], [7.765, 7.194, 6.742], [4.419, 6.128, 1.526], [14.945, 3.048, 12.941], [12.763, 10.651, 6.107], [8.207, 4.977, 14.332], [7.434, 7.116, 10.715]]}}, "structure_relaxed_by_dft": {"cubic_cell_side_angstrom": 15.088, "positions_angstrom": {"Ga": [[12.112, 13.26, 6.751], [8.263, 8.739, 12.761], [4.393, 10.484, 4.491], [0.428, 14.429, 2.047], [4.177, 8.716, 7.78], [1.9, 1.669, 11.739], [4.529, 12.507, 1.691], [1.406, 8.982, 10.281], [1.827, 7.851, 5.953], [6.929, 9.485, 1.495], [13.657, 6.85, 5.172], [13.964, 0.22, 8.401]], "Ge": [[12.831, 1.903, 1.126], [3.604, 6.667, 10.649], [10.24, 3.221, 13.817], [13.662, 11.315, 1.151], [0.508, 9.218, 13.803], [11.5, 9.343, 7.939], [4.653, 14.705, 13.568], [4.23, 2.078, 5.039], [10.427, 7.348, 6.814], [6.238, 3.415, 13.543], [10.348, 0.698, 4.093], [5.734, 3.962, 2.46], [7.301, 0.085, 11.047], [13.792, 1.011, 14.119], [12.928, 2.666, 11.243], [2.918, 1.177, 7.892], [10.805, 10.245, 14.735], [7.751, 8.872, 8.986], [8.689, 9.635, 4.821]], "Se": [[1.754, 5.571, 6.635], [1.211, 6.632, 10.585], [12.25, 13.794, 9.111], [4.543, 10.1, 2.095], [1.966, 1.9, 5.755], [13.837, 2.533, 9.045], [7.86, 8.085, 3.104], [4.528, 6.454, 8.478], [0.749, 10.552, 0.703], [6.447, 8.536, 14.415], [4.238, 8.24, 5.373], [1.888, 9.55, 7.909]], "Te": [[3.964, 9.202, 11.494], [5.761, 10.544, 8.667], [6.961, 0.132, 14.819], [2.15, 4.453, 1.287], [2.26, 11.865, 5.075], [10.443, 11.337, 3.259], [14.945, 4.576, 5.186], [4.913, 14.241, 11.016], [11.943, 4.26, 0.736], [0.11, 8.749, 4.298], [7.981, 1.85, 4.242], [9.627, 10.68, 9.107], [4.45, 1.628, 2.457], [9.798, 13.641, 5.489], [13.869, 12.792, 3.235], [7.147, 11.145, 13.205], [5.24, 0.454, 6.779], [3.217, 1.707, 14.053], [5.303, 4.463, 5.009], [12.031, 9.312, 1.824], [4.033, 4.773, 12.354], [12.448, 12.222, 14.125], [3.718, 12.442, 14.345], [8.683, 11.473, 0.815], [8.569, 13.859, 13.008], [6.663, 11.69, 5.131], [9.322, 3.905, 5.674], [8.331, 3.252, 8.3], [1.289, 14.113, 8.55], [0.28, 14.069, 14.508], [11.18, 6.929, 4.369], [8.24, 3.672, 1.746], [13.78, 6.221, 7.868], [11.148, 5.157, 8.047], [2.989, 8.451, 13.974], [14.99, 1.862, 2.567], [11.269, 4.585, 11.675], [6.787, 13.37, 2.804], [11.848, 2.297, 5.505], [12.07, 0.423, 12.25], [10.191, 1.195, 8.761], [0.523, 6.671, 1.562], [10.959, 0.111, 1.627], [3.258, 2.946, 9.923], [7.842, 2.576, 11.461], [13.067, 8.227, 9.689], [15.058, 10.627, 11.703], [8.315, 14.296, 8.858], [10.744, 8.313, 13.068], [13.799, 0.024, 5.739], [2.829, 13.912, 3.274], [1.222, 14.257, 11.333], [14.042, 7.191, 14.385], [7.82, 7.288, 6.91], [4.652, 5.613, 0.792], [14.992, 3.094, 12.912], [12.836, 10.777, 6.22], [8.27, 5.176, 14.275], [7.495, 7.144, 10.886]]}}, "run_times": ["melt and quench on a learned NEP in LAMMPS, and an anneal on PET-MAD-S 1.6, 6 runs (98 to 102 atoms): 867 to 1,553 s each on 4 vCPUs (AMD EPYC, Intel Xeon).", "r²SCAN+rVV10 relaxation in VASP, 6 runs (98 to 102 atoms): 784 to 1,822 s each on 16 vCPUs (AMD EPYC).", "r²SCAN response to a field in VASP, with no result, 2 runs: 93 to 129 s each on 16 vCPUs (AMD EPYC, Intel Xeon).", "r²SCAN+rVV10 elastic constants in VASP, 6 runs (98 to 102 atoms): 916 to 1,782 s each on 16 vCPUs (AMD EPYC, Intel Xeon).", "HSE06 levels in VASP, 4 runs (98 to 102 atoms): 257 to 379 s each on 16 vCPUs (AMD EPYC).", "r²SCAN optical spectrum in VASP, 4 runs (98 to 102 atoms): 720 to 1,036 s each on 16 vCPUs (AMD EPYC, Intel Xeon).", "r²SCAN response to a field in VASP, 2 runs (98 to 102 atoms): 2,437 to 2,774 s each on 16 vCPUs (AMD EPYC, Intel Xeon).", "r²SCAN+rVV10 force constants in VASP, 2 runs (98 to 102 atoms): 765 to 1,527 s each on 16 vCPUs (AMD EPYC)."]}